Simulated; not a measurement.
{"material": "amorphous B₀.₅Si₀.₅O₁.₀₇N₀.₄₆ on GaN", "family": "amorphous insulators on GaN and silicon carbide", "design": {"channel": "GaN", "host": "B", "guest": "Si", "share": 0.5, "nitrogen": 0.3}, "what": "one periodic stack of amorphous B₀.₅Si₀.₅O₁.₀₇N₀.₄₆ and GaN(0001), with two interfaces", "formula": "Ga120B27H18N147O63Si27", "method": "Quenched from the melt with the learned potential PET-MAD, and partly relaxed in r²SCAN with the channel's inner planes held. The barriers use this stack's line-up, HSE06 edges for the channel, and dielectric-dependent PBE0 edges for the vibrating glass. The channel is two mirrored halves, whose backs are capped with hydrogen and face each other across a gap.", "check_against_measurements": {"summary": "Barriers for holes were compared with 18 photoemission values from three groups, mostly of simple oxides on GaN. A change of insulator within one group's values was 0.63 eV off, against 1.03 eV for predicting no change, but among the metal oxides alone it was hardly better than predicting no change. Barriers for electrons failed the same check (1.6 eV off, no better than no change), and oxynitrides, the interface's own dipole and the other properties are unchecked.", "properties": {"barrier for holes": {"bar": "missed, with an error in a change of 0.63 eV, where 0.5 was allowed and predicting no change gives 1.03", "least_change_taken_as_resolved": "0.65 eV"}}, "failed": {"barrier for electrons": "an error in a change of 1.63 eV, against a bar of 0.50 and 1.60 for predicting no change"}}, "known_limit": "Against 12 measured cases on GaN and SiC, ten of this method's conduction edges were within about 0.8 eV, as often high as low. MgO's was about 3 eV too low, and that of an oxide of Al and Ti 1.5 eV too high. So a change in the barrier for electrons between insulators was no better than predicting none.", "caveats": ["By our own rule, a cell is partly crystallised if its cations' strongest Bragg peak is over half a perfect crystal's. Glassy ones have 0.15 to 0.4 of it, and some lie between.", "The hybrid's gaps of these glasses can miss those of real films by about 2 eV either way. Silica's is 9.9 eV against a measured 8.9 (Afanas'ev and Stesmans, 2000), and MgO's barriers on GaN are 2.3 eV for holes and 0.1 for electrons, against a measured 1.2 and 2.8 (Supardan and colleagues, 2019)."], "against_photoemission": "This very pair wasn't compared. In the check's SiO₂ on GaN, the barrier for holes is within 0.1 eV of the median of 2 series of measurements (whose values span 1.2 eV). Nitrogen moves the valence edge, and this design may miss by another amount.", "quench_ps": 13.8, "partly_crystallised": false, "strongest_bragg_peak_of_the_cations": 0.14, "barriers_ev": {"electrons": null, "holes": null}, "r2scan_gap_at_one_k_point_ev": 0.073, "largest_force_left_ev_angstrom": 0.238, "structure_from_learned_potential": {"lattice_angstrom": [[9.567, 5.524, 0.0], [-9.567, 5.524, 0.0], [0.0, 0.0, 49.464]], "sites_fractional": [["Ga", 0.001, 0.4987, 0.5656], ["Ga", 0.1615, 0.8286, 0.567], ["Ga", 0.0016, 0.9967, 0.5647], ["Ga", 0.163, 0.3329, 0.5644], ["Ga", 0.3364, 0.6637, 0.5603], ["Ga", 0.3324, 0.1707, 0.5677], ["Ga", 0.5015, 0.5053, 0.5686], ["Ga", 0.6728, 0.8285, 0.5692], ["Ga", 0.5052, 0.9936, 0.5695], ["Ga", 0.6707, 0.327, 0.567], ["Ga", 0.8362, 0.6611, 0.567], ["Ga", 0.8367, 0.1653, 0.563], ["N", 0.1694, 0.666, 0.5542], ["N", 0.3354, 0.0001, 0.5578], ["N", 0.1688, 0.1668, 0.5533], ["N", 0.3337, 0.4964, 0.5525], ["N", 0.5047, 0.8295, 0.554], ["N", 0.5032, 0.3346, 0.5567], ["N", 0.6704, 0.6631, 0.5549], ["N", 0.8335, 0.9965, 0.5541], ["N", 0.6641, 0.158, 0.5533], ["N", 0.8322, 0.4966, 0.5532], ["N", 0.9967, 0.8277, 0.5525], ["N", 0.0003, 0.3342, 0.5515], ["Ga", 0.1656, 0.6665, 0.5138], ["Ga", 0.3342, 0.0003, 0.5158], ["Ga", 0.1672, 0.1665, 0.514], ["Ga", 0.3338, 0.4984, 0.5133], ["Ga", 0.5027, 0.835, 0.5143], ["Ga", 0.5009, 0.3341, 0.5155], ["Ga", 0.6674, 0.6663, 0.5151], ["Ga", 0.8329, 0.9987, 0.5143], ["Ga", 0.6657, 0.1655, 0.5142], ["Ga", 0.8326, 0.4999, 0.5143], ["Ga", 0.9987, 0.8319, 0.5138], ["Ga", 0.0003, 0.334, 0.5131], ["N", 0.0, 0.5, 0.5018], ["N", 0.1667, 0.8333, 0.5018], ["N", 0.0, 0.0, 0.5018], ["N", 0.1667, 0.3333, 0.5018], ["N", 0.3333, 0.6667, 0.5018], ["N", 0.3333, 0.1667, 0.5018], ["N", 0.5, 0.5, 0.5018], ["N", 0.6667, 0.8333, 0.5018], ["N", 0.5, 0.0, 0.5018], ["N", 0.6667, 0.3333, 0.5018], ["N", 0.8333, 0.6667, 0.5018], ["N", 0.8333, 0.1667, 0.5018], ["Ga", 0.0, 0.5, 0.4622], ["Ga", 0.1667, 0.8333, 0.4622], ["Ga", 0.0, 0.0, 0.4622], ["Ga", 0.1667, 0.3333, 0.4622], ["Ga", 0.3333, 0.6667, 0.4622], ["Ga", 0.3333, 0.1667, 0.4622], ["Ga", 0.5, 0.5, 0.4622], ["Ga", 0.6667, 0.8333, 0.4622], ["Ga", 0.5, 0.0, 0.4622], ["Ga", 0.6667, 0.3333, 0.4622], ["Ga", 0.8333, 0.6667, 0.4622], ["Ga", 0.8333, 0.1667, 0.4622], ["N", 0.1667, 0.6667, 0.4493], ["N", 0.3333, 1.0, 0.4493], ["N", 0.1667, 0.1667, 0.4493], ["N", 0.3333, 0.5, 0.4493], ["N", 0.5, 0.8333, 0.4493], ["N", 0.5, 0.3333, 0.4493], ["N", 0.6667, 0.6667, 0.4493], ["N", 0.8333, 1.0, 0.4493], ["N", 0.6667, 0.1667, 0.4493], ["N", 0.8333, 0.5, 0.4493], ["N", 0.0, 0.8333, 0.4493], ["N", 1.0, 0.3333, 0.4493], ["Ga", 0.1667, 0.6667, 0.4097], ["Ga", 0.3333, 1.0, 0.4097], ["Ga", 0.1667, 0.1667, 0.4097], ["Ga", 0.3333, 0.5, 0.4097], ["Ga", 0.5, 0.8333, 0.4097], ["Ga", 0.5, 0.3333, 0.4097], ["Ga", 0.6667, 0.6667, 0.4097], ["Ga", 0.8333, 1.0, 0.4097], ["Ga", 0.6667, 0.1667, 0.4097], ["Ga", 0.8333, 0.5, 0.4097], ["Ga", 0.0, 0.8333, 0.4097], ["Ga", 1.0, 0.3333, 0.4097], ["N", 0.0, 0.5, 0.3968], ["N", 0.1667, 0.8333, 0.3968], ["N", 0.0, 0.0, 0.3968], ["N", 0.1667, 0.3333, 0.3968], ["N", 0.3333, 0.6667, 0.3968], ["N", 0.3333, 0.1667, 0.3968], ["N", 0.5, 0.5, 0.3968], ["N", 0.6667, 0.8333, 0.3968], ["N", 0.5, 0.0, 0.3968], ["N", 0.6667, 0.3333, 0.3968], ["N", 0.8333, 0.6667, 0.3968], ["N", 0.8333, 0.1667, 0.3968], ["Ga", 0.0, 0.5, 0.3572], ["Ga", 0.1667, 0.8333, 0.3572], ["Ga", 0.0, 0.0, 0.3572], ["Ga", 0.1667, 0.3333, 0.3572], ["Ga", 0.3333, 0.6667, 0.3572], ["Ga", 0.3333, 0.1667, 0.3572], ["Ga", 0.5, 0.5, 0.3572], ["Ga", 0.6667, 0.8333, 0.3572], ["Ga", 0.5, 0.0, 0.3572], ["Ga", 0.6667, 0.3333, 0.3572], ["Ga", 0.8333, 0.6667, 0.3572], ["Ga", 0.8333, 0.1667, 0.3572], ["N", 0.1667, 0.6667, 0.3443], ["N", 0.3333, 1.0, 0.3443], ["N", 0.1667, 0.1667, 0.3443], ["N", 0.3333, 0.5, 0.3443], ["N", 0.5, 0.8333, 0.3443], ["N", 0.5, 0.3333, 0.3443], ["N", 0.6667, 0.6667, 0.3443], ["N", 0.8333, 1.0, 0.3443], ["N", 0.6667, 0.1667, 0.3443], ["N", 0.8333, 0.5, 0.3443], ["N", 0.0, 0.8333, 0.3443], ["N", 1.0, 0.3333, 0.3443], ["H", 0.3333, 1.0, 0.3236], ["H", 0.1667, 0.1667, 0.3236], ["H", 0.3333, 0.5, 0.3236], ["H", 0.5, 0.8333, 0.3236], ["H", 0.6667, 0.6667, 0.3236], ["H", 0.6667, 0.1667, 0.3236], ["H", 0.8333, 0.5, 0.3236], ["H", 0.0, 0.8333, 0.3236], ["H", 1.0, 0.3333, 0.3236], ["Ga", 0.0013, 0.4949, 0.9981], ["Ga", 0.1579, 0.8304, 0.9982], ["Ga", 0.9831, 0.986, 0.9996], ["Ga", 0.1678, 0.3298, 0.0021], ["Ga", 0.332, 0.6642, 0.996], ["Ga", 0.3333, 0.1761, 0.0017], ["Ga", 0.5133, 0.4952, 0.9964], ["Ga", 0.661, 0.8371, 0.0029], ["Ga", 0.5016, 0.005, 0.9994], ["Ga", 0.6704, 0.3424, 0.0035], ["Ga", 0.8146, 0.6566, 0.9984], ["Ga", 0.8358, 0.1687, 0.0034], ["N", 0.1671, 0.6661, 0.0104], ["N", 0.3306, 0.0023, 0.0103], ["N", 0.1548, 0.1552, 0.0129], ["N", 0.3396, 0.5001, 0.0099], ["N", 0.4915, 0.8328, 0.012], ["N", 0.5037, 0.3336, 0.0151], ["N", 0.6599, 0.6723, 0.0143], ["N", 0.8284, 0.9986, 0.0149], ["N", 0.6675, 0.1721, 0.0136], ["N", 0.8403, 0.503, 0.0127], ["N", 0.9897, 0.8226, 0.0128], ["N", 0.0049, 0.3349, 0.0148], ["Ga", 0.1671, 0.6665, 0.0511], ["Ga", 0.3326, 0.9999, 0.0516], ["Ga", 0.1641, 0.1643, 0.0526], ["Ga", 0.3361, 0.5016, 0.0511], ["Ga", 0.4981, 0.8324, 0.0522], ["Ga", 0.5006, 0.3343, 0.0537], ["Ga", 0.6663, 0.6671, 0.0528], ["Ga", 0.8334, 0.9993, 0.0536], ["Ga", 0.6664, 0.1672, 0.0531], ["Ga", 0.8357, 0.5017, 0.0524], ["Ga", 0.9984, 0.8313, 0.0519], ["Ga", 0.001, 0.3344, 0.0534], ["N", 0.0, 0.5, 0.0654], ["N", 0.1667, 0.8333, 0.0654], ["N", 0.0, 0.0, 0.0654], ["N", 0.1667, 0.3333, 0.0654], ["N", 0.3333, 0.6667, 0.0654], ["N", 0.3333, 0.1667, 0.0654], ["N", 0.5, 0.5, 0.0654], ["N", 0.6667, 0.8333, 0.0654], ["N", 0.5, 0.0, 0.0654], ["N", 0.6667, 0.3333, 0.0654], ["N", 0.8333, 0.6667, 0.0654], ["N", 0.8333, 0.1667, 0.0654], ["Ga", 0.0, 0.5, 0.105], ["Ga", 0.1667, 0.8333, 0.105], ["Ga", 0.0, 0.0, 0.105], ["Ga", 0.1667, 0.3333, 0.105], ["Ga", 0.3333, 0.6667, 0.105], ["Ga", 0.3333, 0.1667, 0.105], ["Ga", 0.5, 0.5, 0.105], ["Ga", 0.6667, 0.8333, 0.105], ["Ga", 0.5, 0.0, 0.105], ["Ga", 0.6667, 0.3333, 0.105], ["Ga", 0.8333, 0.6667, 0.105], ["Ga", 0.8333, 0.1667, 0.105], ["N", 0.1667, 0.6667, 0.118], ["N", 0.3333, 1.0, 0.118], ["N", 0.1667, 0.1667, 0.118], ["N", 0.3333, 0.5, 0.118], ["N", 0.5, 0.8333, 0.118], ["N", 0.5, 0.3333, 0.118], ["N", 0.6667, 0.6667, 0.118], ["N", 0.8333, 1.0, 0.118], ["N", 0.6667, 0.1667, 0.118], ["N", 0.8333, 0.5, 0.118], ["N", 0.0, 0.8333, 0.118], ["N", 1.0, 0.3333, 0.118], ["Ga", 0.1667, 0.6667, 0.1575], ["Ga", 0.3333, 1.0, 0.1575], ["Ga", 0.1667, 0.1667, 0.1575], ["Ga", 0.3333, 0.5, 0.1575], ["Ga", 0.5, 0.8333, 0.1575], ["Ga", 0.5, 0.3333, 0.1575], ["Ga", 0.6667, 0.6667, 0.1575], ["Ga", 0.8333, 1.0, 0.1575], ["Ga", 0.6667, 0.1667, 0.1575], ["Ga", 0.8333, 0.5, 0.1575], ["Ga", 0.0, 0.8333, 0.1575], ["Ga", 1.0, 0.3333, 0.1575], ["N", 0.0, 0.5, 0.1705], ["N", 0.1667, 0.8333, 0.1705], ["N", 0.0, 0.0, 0.1705], ["N", 0.1667, 0.3333, 0.1705], ["N", 0.3333, 0.6667, 0.1705], ["N", 0.3333, 0.1667, 0.1705], ["N", 0.5, 0.5, 0.1705], ["N", 0.6667, 0.8333, 0.1705], ["N", 0.5, 0.0, 0.1705], ["N", 0.6667, 0.3333, 0.1705], ["N", 0.8333, 0.6667, 0.1705], ["N", 0.8333, 0.1667, 0.1705], ["Ga", 0.0, 0.5, 0.21], ["Ga", 0.1667, 0.8333, 0.21], ["Ga", 0.0, 0.0, 0.21], ["Ga", 0.1667, 0.3333, 0.21], ["Ga", 0.3333, 0.6667, 0.21], ["Ga", 0.3333, 0.1667, 0.21], ["Ga", 0.5, 0.5, 0.21], ["Ga", 0.6667, 0.8333, 0.21], ["Ga", 0.5, 0.0, 0.21], ["Ga", 0.6667, 0.3333, 0.21], ["Ga", 0.8333, 0.6667, 0.21], ["Ga", 0.8333, 0.1667, 0.21], ["N", 0.1667, 0.6667, 0.223], ["N", 0.3333, 1.0, 0.223], ["N", 0.1667, 0.1667, 0.223], ["N", 0.3333, 0.5, 0.223], ["N", 0.5, 0.8333, 0.223], ["N", 0.5, 0.3333, 0.223], ["N", 0.6667, 0.6667, 0.223], ["N", 0.8333, 1.0, 0.223], ["N", 0.6667, 0.1667, 0.223], ["N", 0.8333, 0.5, 0.223], ["N", 0.0, 0.8333, 0.223], ["N", 1.0, 0.3333, 0.223], ["H", 0.3333, 1.0, 0.2436], ["H", 0.1667, 0.1667, 0.2436], ["H", 0.3333, 0.5, 0.2436], ["H", 0.5, 0.8333, 0.2436], ["H", 0.6667, 0.6667, 0.2436], ["H", 0.6667, 0.1667, 0.2436], ["H", 0.8333, 0.5, 0.2436], ["H", 0.0, 0.8333, 0.2436], ["H", 1.0, 0.3333, 0.2436], ["Si", 0.9262, 0.3011, 0.8521], ["N", 0.9907, 0.4812, 0.8536], ["O", 0.1311, 0.8319, 0.9613], ["O", 0.884, 0.011, 0.6741], ["Si", 0.151, 0.0329, 0.7197], ["Si", 0.3136, 0.3802, 0.6174], ["O", 0.4691, 0.6958, 0.8634], ["N", 0.0062, 0.1928, 0.8541], ["B", 0.1211, 0.5617, 0.838], ["O", 0.7992, 0.2198, 0.8738], ["B", 0.0274, 0.6706, 0.8073], ["O", 0.7823, 0.5415, 0.873], ["B", 0.3034, 0.0939, 0.8571], ["O", 0.1499, 0.0013, 0.7888], ["O", 0.3308, 0.2337, 0.608], ["O", 0.9147, 0.079, 0.8973], ["O", 0.9178, 0.6379, 0.8243], ["O", 0.0614, 0.1015, 0.7326], ["O", 0.5053, 0.7566, 0.6418], ["N", 0.6727, 0.537, 0.9708], ["B", 0.5864, 0.3163, 0.7527], ["Si", 0.2342, 0.2454, 0.9496], ["B", 0.9763, 0.0815, 0.8731], ["B", 0.5031, 0.2842, 0.8763], ["Si", 0.8119, 0.6078, 0.7083], ["O", 0.7088, 0.2846, 0.6017], ["O", 0.0785, 0.7731, 0.6005], ["N", 0.3967, 0.5716, 0.9076], ["O", 0.3538, 0.2992, 0.9725], ["O", 0.7895, 0.4707, 0.6908], ["O", 0.1168, 0.289, 0.9617], ["O", 0.5571, 0.0254, 0.964], ["N", 0.8153, 0.0712, 0.7309], ["N", 0.4232, 0.0438, 0.6905], ["O", 0.5257, 0.9574, 0.6048], ["Si", 0.0651, 0.8924, 0.6174], ["O", 0.2384, 0.0028, 0.8777], ["O", 0.3869, 0.7706, 0.9034], ["B", 0.0304, 0.879, 0.7841], ["O", 0.1413, 0.5793, 0.9194], ["Si", 0.4552, 0.1977, 0.705], ["O", 0.1158, 0.2098, 0.8031], ["N", 0.4588, 0.5256, 0.6054], ["N", 0.6771, 0.8923, 0.7689], ["N", 0.9345, 0.6225, 0.73], ["O", 0.019, 0.9883, 0.6008], ["B", 0.3786, 0.6255, 0.8429], ["N", 0.948, 0.8247, 0.644], ["N", 0.0472, 0.7526, 0.7829], ["Si", 0.0724, 0.7438, 0.7498], ["O", 0.1259, 0.8989, 0.7369], ["Si", 0.4444, 0.4468, 0.9076], ["O", 0.8549, 0.0039, 0.8121], ["O", 0.234, 0.9949, 0.6223], ["N", 0.8544, 0.1622, 0.9652], ["O", 0.9949, 0.9692, 0.8676], ["O", 0.1267, 0.6341, 0.8147], ["Si", 0.9859, 0.4642, 0.9295], ["O", 0.4478, 0.3724, 0.8788], ["O", 0.4394, 0.5647, 0.6863], ["Si", 0.6067, 0.9043, 0.6244], ["N", 0.3224, 0.3915, 0.6517], ["B", 0.0476, 0.6073, 0.7176], ["N", 0.685, 0.715, 0.8078], ["N", 0.427, 0.6067, 0.8172], ["O", 0.2388, 0.5514, 0.6652], ["Si", 0.8172, 0.6493, 0.6416], ["O", 0.91, 0.8724, 0.7764], ["Si", 0.3078, 0.6427, 0.9267], ["B", 0.4272, 0.6864, 0.89], ["B", 0.8453, 0.3249, 0.6038], ["O", 0.1611, 0.678, 0.7347], ["O", 0.3701, 0.2466, 0.7915], ["B", 0.9374, 0.0856, 0.733], ["O", 0.1768, 0.0822, 0.9458], ["N", 0.6505, 0.6072, 0.6514], ["O", 0.5526, 0.9023, 0.7358], ["B", 0.5305, 0.8209, 0.7596], ["Si", 0.9456, 0.9015, 0.6747], ["N", 0.4773, 0.3388, 0.6825], ["Si", 0.7193, 0.4598, 0.9021], ["Si", 0.22, 0.1461, 0.8053], ["N", 0.1567, 0.3361, 0.6025], ["O", 0.3407, 0.663, 0.9583], ["O", 0.7141, 0.0387, 0.643], ["O", 0.8578, 0.4873, 0.9192], ["Si", 0.861, 0.1321, 0.6586], ["O", 0.6012, 0.3767, 0.776], ["N", 0.5778, 0.2657, 0.729], ["O", 0.0026, 0.202, 0.6398], ["Si", 0.8369, 0.1691, 0.9021], ["B", 0.7897, 0.8435, 0.9537], ["B", 0.3329, 0.5072, 0.6682], ["O", 0.703, 0.0678, 0.9202], ["N", 0.9564, 0.4674, 0.6027], ["Si", 0.56, 0.5197, 0.6835], ["B", 0.9795, 0.2899, 0.9606], ["B", 0.4066, 0.6557, 0.7933], ["O", 0.8666, 0.7576, 0.6923], ["O", 0.6905, 0.8853, 0.9617], ["B", 0.6721, 0.5881, 0.9441], ["N", 0.6766, 0.8139, 0.6068], ["O", 0.6149, 0.3013, 0.8911], ["B", 0.0239, 0.2569, 0.6149], ["B", 0.6933, 0.9698, 0.7441], ["O", 0.2943, 0.775, 0.683], ["O", 0.231, 0.1012, 0.8356], ["O", 0.3028, 0.1658, 0.6544], ["O", 0.097, 0.9883, 0.6888], ["Si", 0.0659, 0.9143, 0.9459], ["N", 0.0593, 0.5607, 0.6909], ["Si", 0.7743, 0.8656, 0.7925], ["N", 0.6099, 0.4983, 0.92], ["O", 0.9541, 0.3137, 0.9162], ["B", 0.9003, 0.5394, 0.6168], ["O", 0.3059, 0.1606, 0.7196], ["O", 0.2375, 0.5664, 0.8476], ["N", 0.409, 0.7068, 0.7696], ["O", 0.5314, 0.4593, 0.8139], ["O", 0.8206, 0.6064, 0.6069], ["N", 0.9282, 0.9111, 0.9629], ["O", 0.0347, 0.8671, 0.9144], ["Si", 0.5707, 0.6659, 0.6265], ["B", 0.2904, 0.1303, 0.6286], ["N", 0.8865, 0.5377, 0.6453], ["Si", 0.9714, 0.1591, 0.8201], ["O", 0.734, 0.7287, 0.9374], ["B", 0.3675, 0.2997, 0.6639], ["B", 0.4991, 0.3621, 0.7951], ["B", 0.3607, 0.9101, 0.6883], ["O", 0.8899, 0.2223, 0.6013], ["Si", 0.0722, 0.8945, 0.8827], ["Si", 0.9023, 0.4488, 0.6734], ["Si", 0.6992, 0.0406, 0.9526], ["B", 0.563, 0.6002, 0.8136], ["O", 0.9091, 0.2681, 0.8189], ["O", 0.4452, 0.1787, 0.858], ["O", 0.3045, 0.3203, 0.9219], ["N", 0.991, 0.4278, 0.9624], ["O", 0.8691, 0.2842, 0.6689], ["O", 0.0382, 0.7474, 0.869], ["B", 0.2021, 0.6319, 0.6803], ["O", 0.6507, 0.5707, 0.7113], ["Si", 0.925, 0.5967, 0.8563]]}, "structure_after_r2scan": {"lattice_angstrom": [[9.567, 5.524, 0.0], [-9.567, 5.524, 0.0], [0.0, 0.0, 49.464]], "sites_fractional": [["Ga", 0.001, 0.4998, 0.5666], ["Ga", 0.162, 0.8297, 0.5678], ["Ga", 0.0025, 0.9982, 0.5653], ["Ga", 0.163, 0.3341, 0.565], ["Ga", 0.3373, 0.6645, 0.5619], ["Ga", 0.3326, 0.1724, 0.5685], ["Ga", 0.5017, 0.5077, 0.569], ["Ga", 0.6734, 0.831, 0.5696], ["Ga", 0.5055, 0.9951, 0.5699], ["Ga", 0.6701, 0.3286, 0.5675], ["Ga", 0.8359, 0.6628, 0.5677], ["Ga", 0.8368, 0.1668, 0.5637], ["N", 0.1697, 0.667, 0.5547], ["N", 0.3358, 0.0017, 0.558], ["N", 0.1695, 0.1683, 0.5535], ["N", 0.3338, 0.4971, 0.5527], ["N", 0.5049, 0.8308, 0.5543], ["N", 0.5033, 0.3363, 0.5569], ["N", 0.6707, 0.6653, 0.5551], ["N", 0.8348, 0.9989, 0.5543], ["N", 0.6649, 0.1598, 0.5536], ["N", 0.8323, 0.4983, 0.5536], ["N", 0.9973, 0.8287, 0.5529], ["N", 0.0002, 0.3358, 0.5519], ["Ga", 0.1659, 0.6666, 0.5143], ["Ga", 0.3342, 0.0006, 0.5161], ["Ga", 0.1674, 0.1667, 0.5143], ["Ga", 0.3337, 0.4987, 0.5136], ["Ga", 0.5024, 0.8347, 0.5146], ["Ga", 0.5008, 0.3342, 0.5157], ["Ga", 0.6676, 0.6666, 0.5154], ["Ga", 0.833, 0.9991, 0.5146], ["Ga", 0.6658, 0.1656, 0.5145], ["Ga", 0.8327, 0.5002, 0.5146], ["Ga", 0.9987, 0.8319, 0.5142], ["Ga", 0.0003, 0.3342, 0.5134], ["N", 0.0, 0.5, 0.5018], ["N", 0.1667, 0.8333, 0.5018], ["N", 0.0, 0.0, 0.5018], ["N", 0.1667, 0.3333, 0.5018], ["N", 0.3333, 0.6667, 0.5018], ["N", 0.3333, 0.1667, 0.5018], ["N", 0.5, 0.5, 0.5018], ["N", 0.6667, 0.8333, 0.5018], ["N", 0.5, 0.0, 0.5018], ["N", 0.6667, 0.3333, 0.5018], ["N", 0.8333, 0.6667, 0.5018], ["N", 0.8333, 0.1667, 0.5018], ["Ga", 0.0, 0.5, 0.4622], ["Ga", 0.1667, 0.8333, 0.4622], ["Ga", 0.0, 0.0, 0.4622], ["Ga", 0.1667, 0.3333, 0.4622], ["Ga", 0.3333, 0.6667, 0.4622], ["Ga", 0.3333, 0.1667, 0.4622], ["Ga", 0.5, 0.5, 0.4622], ["Ga", 0.6667, 0.8333, 0.4622], ["Ga", 0.5, 0.0, 0.4622], ["Ga", 0.6667, 0.3333, 0.4622], ["Ga", 0.8333, 0.6667, 0.4622], ["Ga", 0.8333, 0.1667, 0.4622], ["N", 0.1667, 0.6667, 0.4493], ["N", 0.3333, 1.0, 0.4493], ["N", 0.1667, 0.1667, 0.4493], ["N", 0.3333, 0.5, 0.4493], ["N", 0.5, 0.8333, 0.4493], ["N", 0.5, 0.3333, 0.4493], ["N", 0.6667, 0.6667, 0.4493], ["N", 0.8333, 1.0, 0.4493], ["N", 0.6667, 0.1667, 0.4493], ["N", 0.8333, 0.5, 0.4493], ["N", 0.0, 0.8333, 0.4493], ["N", 1.0, 0.3333, 0.4493], ["Ga", 0.1667, 0.6667, 0.4097], ["Ga", 0.3333, 1.0, 0.4097], ["Ga", 0.1667, 0.1667, 0.4097], ["Ga", 0.3333, 0.5, 0.4097], ["Ga", 0.5, 0.8333, 0.4097], ["Ga", 0.5, 0.3333, 0.4097], ["Ga", 0.6667, 0.6667, 0.4097], ["Ga", 0.8333, 1.0, 0.4097], ["Ga", 0.6667, 0.1667, 0.4097], ["Ga", 0.8333, 0.5, 0.4097], ["Ga", 0.0, 0.8333, 0.4097], ["Ga", 1.0, 0.3333, 0.4097], ["N", 0.0, 0.5, 0.3968], ["N", 0.1667, 0.8333, 0.3968], ["N", 0.0, 0.0, 0.3968], ["N", 0.1667, 0.3333, 0.3968], ["N", 0.3333, 0.6667, 0.3968], ["N", 0.3333, 0.1667, 0.3968], ["N", 0.5, 0.5, 0.3968], ["N", 0.6667, 0.8333, 0.3968], ["N", 0.5, 0.0, 0.3968], ["N", 0.6667, 0.3333, 0.3968], ["N", 0.8333, 0.6667, 0.3968], ["N", 0.8333, 0.1667, 0.3968], ["Ga", 0.0, 0.5, 0.3572], ["Ga", 0.1667, 0.8333, 0.3572], ["Ga", 0.0, 0.0, 0.3572], ["Ga", 0.1667, 0.3333, 0.3572], ["Ga", 0.3333, 0.6667, 0.3572], ["Ga", 0.3333, 0.1667, 0.3572], ["Ga", 0.5, 0.5, 0.3572], ["Ga", 0.6667, 0.8333, 0.3572], ["Ga", 0.5, 0.0, 0.3572], ["Ga", 0.6667, 0.3333, 0.3572], ["Ga", 0.8333, 0.6667, 0.3572], ["Ga", 0.8333, 0.1667, 0.3572], ["N", 0.1667, 0.6667, 0.3443], ["N", 0.3333, 1.0, 0.3443], ["N", 0.1667, 0.1667, 0.3443], ["N", 0.3333, 0.5, 0.3443], ["N", 0.5, 0.8333, 0.3443], ["N", 0.5, 0.3333, 0.3443], ["N", 0.6667, 0.6667, 0.3443], ["N", 0.8333, 1.0, 0.3443], ["N", 0.6667, 0.1667, 0.3443], ["N", 0.8333, 0.5, 0.3443], ["N", 0.0, 0.8333, 0.3443], ["N", 1.0, 0.3333, 0.3443], ["H", 0.3333, 1.0, 0.3236], ["H", 0.1667, 0.1667, 0.3236], ["H", 0.3333, 0.5, 0.3236], ["H", 0.5, 0.8333, 0.3236], ["H", 0.6667, 0.6667, 0.3236], ["H", 0.6667, 0.1667, 0.3236], ["H", 0.8333, 0.5, 0.3236], ["H", 0.0, 0.8333, 0.3236], ["H", 1.0, 0.3333, 0.3236], ["Ga", 0.0007, 0.4968, 0.9998], ["Ga", 0.1588, 0.8302, 0.9983], ["Ga", 0.9894, 0.9925, 0.9994], ["Ga", 0.1654, 0.329, 0.9989], ["Ga", 0.3349, 0.6636, 0.9973], ["Ga", 0.3386, 0.1781, 0.0019], ["Ga", 0.509, 0.4889, 0.9973], ["Ga", 0.6632, 0.8383, 0.0031], ["Ga", 0.5017, 0.0052, 0.9994], ["Ga", 0.6725, 0.353, 0.0004], ["Ga", 0.8191, 0.6555, 1.0], ["Ga", 0.8339, 0.1711, 0.0034], ["N", 0.1693, 0.6671, 0.0109], ["N", 0.331, 0.0017, 0.0105], ["N", 0.1603, 0.1592, 0.0127], ["N", 0.3381, 0.4976, 0.0104], ["N", 0.4944, 0.8341, 0.0125], ["N", 0.507, 0.3345, 0.0164], ["N", 0.6607, 0.6718, 0.0136], ["N", 0.8311, 0.0017, 0.0145], ["N", 0.6653, 0.1759, 0.0128], ["N", 0.8422, 0.5037, 0.0145], ["N", 0.9917, 0.826, 0.0128], ["N", 0.0057, 0.3348, 0.0141], ["Ga", 0.1671, 0.6667, 0.0513], ["Ga", 0.3328, 0.0001, 0.0515], ["Ga", 0.165, 0.1657, 0.0521], ["Ga", 0.3349, 0.4998, 0.0508], ["Ga", 0.4984, 0.8327, 0.0523], ["Ga", 0.5015, 0.3343, 0.0541], ["Ga", 0.6656, 0.6666, 0.0526], ["Ga", 0.8339, 0.0001, 0.0533], ["Ga", 0.6657, 0.1688, 0.0523], ["Ga", 0.8346, 0.5003, 0.053], ["Ga", 0.9985, 0.8319, 0.0519], ["Ga", 0.0018, 0.3343, 0.0529], ["N", 0.0, 0.5, 0.0654], ["N", 0.1667, 0.8333, 0.0654], ["N", 0.0, 0.0, 0.0654], ["N", 0.1667, 0.3333, 0.0654], ["N", 0.3333, 0.6667, 0.0654], ["N", 0.3333, 0.1667, 0.0654], ["N", 0.5, 0.5, 0.0654], ["N", 0.6667, 0.8333, 0.0654], ["N", 0.5, 0.0, 0.0654], ["N", 0.6667, 0.3333, 0.0654], ["N", 0.8333, 0.6667, 0.0654], ["N", 0.8333, 0.1667, 0.0654], ["Ga", 0.0, 0.5, 0.105], ["Ga", 0.1667, 0.8333, 0.105], ["Ga", 0.0, 0.0, 0.105], ["Ga", 0.1667, 0.3333, 0.105], ["Ga", 0.3333, 0.6667, 0.105], ["Ga", 0.3333, 0.1667, 0.105], ["Ga", 0.5, 0.5, 0.105], ["Ga", 0.6667, 0.8333, 0.105], ["Ga", 0.5, 0.0, 0.105], ["Ga", 0.6667, 0.3333, 0.105], ["Ga", 0.8333, 0.6667, 0.105], ["Ga", 0.8333, 0.1667, 0.105], ["N", 0.1667, 0.6667, 0.118], ["N", 0.3333, 1.0, 0.118], ["N", 0.1667, 0.1667, 0.118], ["N", 0.3333, 0.5, 0.118], ["N", 0.5, 0.8333, 0.118], ["N", 0.5, 0.3333, 0.118], ["N", 0.6667, 0.6667, 0.118], ["N", 0.8333, 1.0, 0.118], ["N", 0.6667, 0.1667, 0.118], ["N", 0.8333, 0.5, 0.118], ["N", 0.0, 0.8333, 0.118], ["N", 1.0, 0.3333, 0.118], ["Ga", 0.1667, 0.6667, 0.1575], ["Ga", 0.3333, 1.0, 0.1575], ["Ga", 0.1667, 0.1667, 0.1575], ["Ga", 0.3333, 0.5, 0.1575], ["Ga", 0.5, 0.8333, 0.1575], ["Ga", 0.5, 0.3333, 0.1575], ["Ga", 0.6667, 0.6667, 0.1575], ["Ga", 0.8333, 1.0, 0.1575], ["Ga", 0.6667, 0.1667, 0.1575], ["Ga", 0.8333, 0.5, 0.1575], ["Ga", 0.0, 0.8333, 0.1575], ["Ga", 1.0, 0.3333, 0.1575], ["N", 0.0, 0.5, 0.1705], ["N", 0.1667, 0.8333, 0.1705], ["N", 0.0, 0.0, 0.1705], ["N", 0.1667, 0.3333, 0.1705], ["N", 0.3333, 0.6667, 0.1705], ["N", 0.3333, 0.1667, 0.1705], ["N", 0.5, 0.5, 0.1705], ["N", 0.6667, 0.8333, 0.1705], ["N", 0.5, 0.0, 0.1705], ["N", 0.6667, 0.3333, 0.1705], ["N", 0.8333, 0.6667, 0.1705], ["N", 0.8333, 0.1667, 0.1705], ["Ga", 0.0, 0.5, 0.21], ["Ga", 0.1667, 0.8333, 0.21], ["Ga", 0.0, 0.0, 0.21], ["Ga", 0.1667, 0.3333, 0.21], ["Ga", 0.3333, 0.6667, 0.21], ["Ga", 0.3333, 0.1667, 0.21], ["Ga", 0.5, 0.5, 0.21], ["Ga", 0.6667, 0.8333, 0.21], ["Ga", 0.5, 0.0, 0.21], ["Ga", 0.6667, 0.3333, 0.21], ["Ga", 0.8333, 0.6667, 0.21], ["Ga", 0.8333, 0.1667, 0.21], ["N", 0.1667, 0.6667, 0.223], ["N", 0.3333, 1.0, 0.223], ["N", 0.1667, 0.1667, 0.223], ["N", 0.3333, 0.5, 0.223], ["N", 0.5, 0.8333, 0.223], ["N", 0.5, 0.3333, 0.223], ["N", 0.6667, 0.6667, 0.223], ["N", 0.8333, 1.0, 0.223], ["N", 0.6667, 0.1667, 0.223], ["N", 0.8333, 0.5, 0.223], ["N", 0.0, 0.8333, 0.223], ["N", 1.0, 0.3333, 0.223], ["H", 0.3333, 1.0, 0.2436], ["H", 0.1667, 0.1667, 0.2436], ["H", 0.3333, 0.5, 0.2436], ["H", 0.5, 0.8333, 0.2436], ["H", 0.6667, 0.6667, 0.2436], ["H", 0.6667, 0.1667, 0.2436], ["H", 0.8333, 0.5, 0.2436], ["H", 0.0, 0.8333, 0.2436], ["H", 1.0, 0.3333, 0.2436], ["Si", 0.9346, 0.3151, 0.8527], ["N", 0.9999, 0.4952, 0.8546], ["O", 0.121, 0.8192, 0.9617], ["O", 0.8858, 0.0209, 0.6752], ["Si", 0.157, 0.0486, 0.7209], ["Si", 0.3138, 0.388, 0.6179], ["O", 0.4799, 0.6962, 0.8654], ["N", 0.011, 0.2056, 0.8544], ["B", 0.1323, 0.5762, 0.8393], ["O", 0.816, 0.2391, 0.8764], ["B", 0.0418, 0.6837, 0.8076], ["O", 0.7899, 0.5603, 0.8719], ["B", 0.3191, 0.1191, 0.8576], ["O", 0.1493, 0.9977, 0.7992], ["O", 0.3351, 0.2434, 0.6088], ["O", 0.9416, 0.1096, 0.8994], ["O", 0.9337, 0.6566, 0.8248], ["O", 0.0745, 0.1231, 0.7344], ["O", 0.5092, 0.7639, 0.6422], ["N", 0.6842, 0.5219, 0.9729], ["B", 0.5807, 0.3299, 0.7508], ["Si", 0.2603, 0.25, 0.9507], ["B", 0.9898, 0.1011, 0.874], ["B", 0.5247, 0.2951, 0.8756], ["Si", 0.8134, 0.6184, 0.7087], ["O", 0.7069, 0.2878, 0.6022], ["O", 0.0844, 0.7798, 0.6017], ["N", 0.4053, 0.5654, 0.9094], ["O", 0.3883, 0.3086, 0.9724], ["O", 0.7928, 0.4804, 0.6917], ["O", 0.1528, 0.298, 0.9616], ["O", 0.5405, 0.0048, 0.9632], ["N", 0.8356, 0.1106, 0.7331], ["N", 0.427, 0.0555, 0.6896], ["O", 0.5284, 0.9629, 0.6052], ["Si", 0.0704, 0.9001, 0.6181], ["O", 0.2485, 0.0177, 0.8764], ["O", 0.4006, 0.7681, 0.906], ["B", 0.0375, 0.887, 0.7877], ["O", 0.1526, 0.5732, 0.9204], ["Si", 0.4605, 0.2075, 0.7046], ["O", 0.11, 0.2148, 0.803], ["N", 0.4589, 0.5338, 0.6055], ["N", 0.6937, 0.9121, 0.768], ["N", 0.9404, 0.6418, 0.7301], ["O", 0.0232, 0.9945, 0.6012], ["B", 0.388, 0.6439, 0.8444], ["N", 0.9541, 0.8349, 0.6448], ["N", 0.0566, 0.763, 0.7834], ["Si", 0.0794, 0.7613, 0.7501], ["O", 0.1351, 0.9208, 0.7397], ["Si", 0.4565, 0.4433, 0.9081], ["O", 0.8508, 0.0085, 0.8143], ["O", 0.2393, 0.0048, 0.6227], ["N", 0.8284, 0.1667, 0.9655], ["O", 0.0031, 0.9857, 0.8689], ["O", 0.1399, 0.6469, 0.8157], ["Si", 0.995, 0.4905, 0.9305], ["O", 0.4705, 0.3843, 0.8785], ["O", 0.441, 0.5731, 0.6869], ["Si", 0.6103, 0.9113, 0.6249], ["N", 0.3246, 0.4025, 0.6521], ["B", 0.0524, 0.6255, 0.7175], ["N", 0.6866, 0.722, 0.8064], ["N", 0.4343, 0.6431, 0.8174], ["O", 0.241, 0.5617, 0.6655], ["Si", 0.8213, 0.6601, 0.6423], ["O", 0.9236, 0.8888, 0.7784], ["Si", 0.32, 0.6375, 0.9282], ["B", 0.4378, 0.6829, 0.8918], ["B", 0.8433, 0.3278, 0.6045], ["O", 0.1672, 0.6962, 0.7344], ["O", 0.3606, 0.2486, 0.79], ["B", 0.9536, 0.1151, 0.7347], ["O", 0.2048, 0.0831, 0.9519], ["N", 0.6534, 0.6163, 0.6518], ["O", 0.5718, 0.9531, 0.7385], ["B", 0.5462, 0.8617, 0.7606], ["Si", 0.9478, 0.9115, 0.6755], ["N", 0.4797, 0.3482, 0.6822], ["Si", 0.7337, 0.4773, 0.9007], ["Si", 0.2201, 0.1599, 0.8078], ["N", 0.1562, 0.3409, 0.603], ["O", 0.3454, 0.6584, 0.9599], ["O", 0.7148, 0.0453, 0.6439], ["O", 0.8807, 0.5198, 0.9166], ["Si", 0.8614, 0.1411, 0.6597], ["O", 0.5864, 0.3964, 0.773], ["N", 0.5843, 0.2746, 0.7283], ["O", 0.002, 0.2117, 0.6405], ["Si", 0.8382, 0.1713, 0.9035], ["B", 0.7986, 0.846, 0.9549], ["B", 0.3353, 0.5182, 0.6685], ["O", 0.7016, 0.0554, 0.9192], ["N", 0.9539, 0.4699, 0.6037], ["Si", 0.562, 0.5285, 0.6839], ["B", 0.9083, 0.2977, 0.9544], ["B", 0.4147, 0.7001, 0.7945], ["O", 0.8623, 0.7651, 0.6919], ["O", 0.6964, 0.8865, 0.9623], ["B", 0.6819, 0.5775, 0.9466], ["N", 0.6805, 0.8211, 0.6073], ["O", 0.6387, 0.3163, 0.8904], ["B", 0.0232, 0.2626, 0.6154], ["B", 0.7126, 0.0049, 0.7454], ["O", 0.2952, 0.7864, 0.6824], ["O", 0.2553, 0.1607, 0.8394], ["O", 0.2971, 0.1739, 0.6551], ["O", 0.0958, 0.995, 0.6907], ["Si", 0.0784, 0.9232, 0.9468], ["N", 0.0624, 0.5731, 0.6912], ["Si", 0.7806, 0.8769, 0.7923], ["N", 0.6223, 0.4985, 0.9215], ["O", 0.9232, 0.3102, 0.9244], ["B", 0.9007, 0.5457, 0.6175], ["O", 0.3125, 0.1737, 0.7193], ["O", 0.2482, 0.5863, 0.8505], ["N", 0.4201, 0.7589, 0.7717], ["O", 0.5036, 0.4705, 0.8104], ["O", 0.8236, 0.6153, 0.6074], ["N", 0.9395, 0.9262, 0.9623], ["O", 0.0544, 0.8918, 0.9148], ["Si", 0.5735, 0.6726, 0.6268], ["B", 0.2917, 0.1394, 0.6293], ["N", 0.888, 0.5463, 0.6459], ["Si", 0.9678, 0.1657, 0.8206], ["O", 0.7394, 0.72, 0.9425], ["B", 0.3688, 0.3096, 0.6641], ["B", 0.4825, 0.3739, 0.792], ["B", 0.3626, 0.9219, 0.6873], ["O", 0.8891, 0.2258, 0.6016], ["Si", 0.0843, 0.9122, 0.8827], ["Si", 0.9052, 0.4589, 0.6742], ["Si", 0.6854, 0.0283, 0.9518], ["B", 0.5565, 0.6163, 0.8112], ["O", 0.9053, 0.2751, 0.8201], ["O", 0.4626, 0.1847, 0.8587], ["O", 0.3252, 0.3056, 0.9214], ["N", 0.9678, 0.4399, 0.9631], ["O", 0.8692, 0.2926, 0.6699], ["O", 0.0469, 0.7616, 0.8704], ["B", 0.2042, 0.6436, 0.6803], ["O", 0.6512, 0.5782, 0.7119], ["Si", 0.9363, 0.6136, 0.8563]]}, "definitions": "The barrier for holes is the channel's valence edge less the insulator's, and that for electrons is the insulator's conduction edge less the channel's. By our own rule, the glass's valence edge passes over one filled level for every 20 anions, which in oxides usually puts it 0.2 to 0.7 eV under the highest, and with nitrogen can put it further. Its conduction edge passes over up to as many empty levels that are spread over fewer than ten atoms.", "notes_on_the_results": {"why_null": "Most of this design's stacks have no gap, so charge can cross their interfaces and pin the line-up. The mean barriers are left null, as are those of each stack with no gap."}, "run_times": ["r²SCAN and HSE06 on the channel's crystal (4 atoms): 11 s on 16 vCPUs (Intel Xeon).", "melt, quench and vibrations of the glass with PET-MAD, 6 runs (126 atoms): 2,983 to 3,091 s each on 4 vCPUs (AMD EPYC).", "r²SCAN relaxation of the glass in the DFT code, 6 runs (126 atoms): 103 to 476 s each on 16 vCPUs (AMD EPYC).", "levels of the glass in the DFT code, once with HSE06 and twice with dielectric-dependent PBE0, 6 runs (126 atoms): 282 to 423 s each on 16 vCPUs (AMD EPYC, Intel Xeon).", "melt and quench of the insulator on the channel with PET-MAD, 10 runs (312 atoms): 1,019 to 1,693 s each on 16 vCPUs (AMD EPYC, Intel Xeon).", "r²SCAN relaxation of the stack in the DFT code, 10 runs (402 atoms): 353 to 1,371 s each on 16 vCPUs (AMD EPYC, Intel Xeon)."]}